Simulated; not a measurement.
{"formula": "La3MnInS7", "space_group": "P6_3", "property": "shifts of the vibrations at Γ with pressure", "method": {"name": "harmonic modes at Γ, from force constants by displacements in r²SCAN, in cells with 2% less and more volume, with the shape and atoms relaxed, in the same magnetic order", "program": "The DFT code, with our own scripts for the modes and their slopes", "known_error": "We haven't tested a magnet's slopes against measurement, but in 14 insulators without moments, half of 62 measured slopes, all under 10 cm⁻¹ per GPa, were met within 0.4."}, "notes": ["A Grüneisen parameter is −d ln ν/d ln V, and a slope is that times the frequency over the bulk modulus, both at zero pressure and 0 K.", "Under 50 cm⁻¹ neither a Grüneisen parameter nor a slope counts as a value, since a small error in the forces can change them much.", "In our tests, two codes' Grüneisen parameters differed by up to 0.15 for lines above 170 cm⁻¹, and mostly by up to 0.4 for those from 90 to 150, and none under 90 was compared. For a line near 90 cm⁻¹ that pressure softens fast, they were −5.9 and −4.4.", "Polar modes are taken at their transverse frequencies.", "The remaining notes are on the crystal's structure and ground state.", "r²SCAN can choose the wrong magnetic order, or give one to a crystal that really has none."], "caution": "The crystal's structure or ground state is in some doubt; see the notes after the results.", "structure": {"cell": {"a": 10.237, "c": 6.33}, "sites": [["La", "6c", 0.1473, 0.375, 0], ["Mn", "2a", 0, 0, 0.3006], ["In", "2b", "1/3", "2/3", 0.4268], ["S", "2b", "1/3", "2/3", 0.8064], ["S", "6c", 0.0846, 0.5711, 0.2591], ["S", "6c", 0.095, 0.2321, 0.5672]], "relaxed_in": "r²SCAN", "starting_structure": "a guess, made by putting other elements into another crystal's structure, and relaxing or resizing it with learned potentials"}, "values": {"highest_mode_slope_cm-1_per_GPa": 7.5, "highest_mode_gruneisen_parameter": 1.11, "least_gruneisen_parameter_of_modes_from_50_cm-1": -0.4, "modes": [{"frequency_cm-1": 48, "symmetry": "A", "allowed_in": "Raman and infrared", "gruneisen_parameter": null, "slope_cm-1_per_GPa": null, "kinetic_energy_and_motion": "La 82%, S 15%"}, {"frequency_cm-1": 66, "symmetry": "E2", "allowed_in": "Raman", "gruneisen_parameter": -0.4, "slope_cm-1_per_GPa": -0.5, "kinetic_energy_and_motion": "In 50%, La 32%, S 15%"}, {"frequency_cm-1": 69, "symmetry": "E1", "allowed_in": "Raman and infrared", "gruneisen_parameter": -0.4, "slope_cm-1_per_GPa": -0.5, "kinetic_energy_and_motion": "La 68%, In 22%"}, {"frequency_cm-1": 74, "symmetry": "E2", "allowed_in": "Raman", "gruneisen_parameter": 0.8, "slope_cm-1_per_GPa": 1.1, "kinetic_energy_and_motion": "La 74%"}, {"frequency_cm-1": 75, "symmetry": "B", "allowed_in": "neither Raman nor infrared", "gruneisen_parameter": 0.4, "slope_cm-1_per_GPa": 0.6, "kinetic_energy_and_motion": "La 64%, In 24%"}, {"frequency_cm-1": 77, "symmetry": "A", "allowed_in": "Raman and infrared", "gruneisen_parameter": 0.8, "slope_cm-1_per_GPa": 1.2, "kinetic_energy_and_motion": "Mn 57%, S 26%"}, {"frequency_cm-1": 77, "symmetry": "B", "allowed_in": "neither Raman nor infrared", "gruneisen_parameter": 1.7, "slope_cm-1_per_GPa": 2.5, "kinetic_energy_and_motion": "La 79%"}, {"frequency_cm-1": 81, "symmetry": "E1", "allowed_in": "Raman and infrared", "gruneisen_parameter": 1.2, "slope_cm-1_per_GPa": 1.9, "kinetic_energy_and_motion": "La 57%, In 22%"}, {"frequency_cm-1": 86, "symmetry": "E2", "allowed_in": "Raman", "gruneisen_parameter": 0.7, "slope_cm-1_per_GPa": 1.2, "kinetic_energy_and_motion": "La 74%"}, {"frequency_cm-1": 94, "symmetry": "E1", "allowed_in": "Raman and infrared", "gruneisen_parameter": 1.2, "slope_cm-1_per_GPa": 2.1, "kinetic_energy_and_motion": "La 48%, In 19%, Mn 19%"}, {"frequency_cm-1": 104, "symmetry": "E2", "allowed_in": "Raman", "gruneisen_parameter": 2.2, "slope_cm-1_per_GPa": 4.2, "kinetic_energy_and_motion": "La 50%, Mn 27%, S 19%"}, {"frequency_cm-1": 122, "symmetry": "A", "allowed_in": "Raman and infrared", "gruneisen_parameter": 0.6, "slope_cm-1_per_GPa": 1.5, "kinetic_energy_and_motion": "In 47%, La 34%, S 17%"}, {"frequency_cm-1": 123, "symmetry": "E2", "allowed_in": "Raman", "gruneisen_parameter": 1.3, "slope_cm-1_per_GPa": 3.0, "kinetic_energy_and_motion": "Mn 47%, La 35%"}, {"frequency_cm-1": 131, "symmetry": "E1", "allowed_in": "Raman and infrared", "gruneisen_parameter": 1.1, "slope_cm-1_per_GPa": 2.8, "kinetic_energy_and_motion": "S 45%, La 36%, Mn 18%"}, {"frequency_cm-1": 132, "symmetry": "B", "allowed_in": "neither Raman nor infrared", "gruneisen_parameter": 1.5, "slope_cm-1_per_GPa": 3.8, "kinetic_energy_and_motion": "La 76%, Mn 18%"}, {"frequency_cm-1": 136, "symmetry": "A", "allowed_in": "Raman and infrared", "gruneisen_parameter": 0.5, "slope_cm-1_per_GPa": 1.2, "kinetic_energy_and_motion": "S 60%, Mn 31%; stretches Mn–S"}, {"frequency_cm-1": 138, "symmetry": "B", "allowed_in": "neither Raman nor infrared", "gruneisen_parameter": 0.5, "slope_cm-1_per_GPa": 1.4, "kinetic_energy_and_motion": "La 46%, In 37%"}, {"frequency_cm-1": 152, "symmetry": "E1", "allowed_in": "Raman and infrared", "gruneisen_parameter": 0.7, "slope_cm-1_per_GPa": 2.1, "kinetic_energy_and_motion": "S 83%"}, {"frequency_cm-1": 162, "symmetry": "A", "allowed_in": "Raman and infrared", "gruneisen_parameter": 1.3, "slope_cm-1_per_GPa": 3.9, "kinetic_energy_and_motion": "La 54%, S 43%"}, {"frequency_cm-1": 163, "symmetry": "B", "allowed_in": "neither Raman nor infrared", "gruneisen_parameter": 1.7, "slope_cm-1_per_GPa": 5.3, "kinetic_energy_and_motion": "S 79%, Mn 17%"}, {"frequency_cm-1": 173, "symmetry": "B", "allowed_in": "neither Raman nor infrared", "gruneisen_parameter": 1.11, "slope_cm-1_per_GPa": 3.6, "kinetic_energy_and_motion": "Mn 44%, S 28%, La 25%"}, {"frequency_cm-1": 175, "symmetry": "E2", "allowed_in": "Raman", "gruneisen_parameter": 0.4, "slope_cm-1_per_GPa": 1.3, "kinetic_energy_and_motion": "S 86%"}, {"frequency_cm-1": 175, "symmetry": "A", "allowed_in": "Raman and infrared", "gruneisen_parameter": 1.44, "slope_cm-1_per_GPa": 4.8, "kinetic_energy_and_motion": "S 54%, La 39%"}, {"frequency_cm-1": 181, "symmetry": "E1", "allowed_in": "Raman and infrared", "gruneisen_parameter": 0.76, "slope_cm-1_per_GPa": 2.6, "kinetic_energy_and_motion": "S 75%, Mn 17%"}, {"frequency_cm-1": 186, "symmetry": "E2", "allowed_in": "Raman", "gruneisen_parameter": 1.07, "slope_cm-1_per_GPa": 3.8, "kinetic_energy_and_motion": "S 84%"}, {"frequency_cm-1": 203, "symmetry": "E2", "allowed_in": "Raman", "gruneisen_parameter": 0.77, "slope_cm-1_per_GPa": 3.0, "kinetic_energy_and_motion": "S 97%"}, {"frequency_cm-1": 206, "symmetry": "E1", "allowed_in": "Raman and infrared", "gruneisen_parameter": 1.2, "slope_cm-1_per_GPa": 4.7, "kinetic_energy_and_motion": "S 81%"}, {"frequency_cm-1": 207, "symmetry": "A", "allowed_in": "Raman and infrared", "gruneisen_parameter": 1.42, "slope_cm-1_per_GPa": 5.5, "kinetic_energy_and_motion": "S 87%"}, {"frequency_cm-1": 211, "symmetry": "A", "allowed_in": "Raman and infrared", "gruneisen_parameter": 2.38, "slope_cm-1_per_GPa": 9.5, "kinetic_energy_and_motion": "S 90%"}, {"frequency_cm-1": 218, "symmetry": "E2", "allowed_in": "Raman", "gruneisen_parameter": 1.39, "slope_cm-1_per_GPa": 5.7, "kinetic_energy_and_motion": "S 92%"}, {"frequency_cm-1": 219, "symmetry": "E1", "allowed_in": "Raman and infrared", "gruneisen_parameter": 1.55, "slope_cm-1_per_GPa": 6.4, "kinetic_energy_and_motion": "S 90%"}, {"frequency_cm-1": 226, "symmetry": "B", "allowed_in": "neither Raman nor infrared", "gruneisen_parameter": 2.17, "slope_cm-1_per_GPa": 9.3, "kinetic_energy_and_motion": "S 98%"}, {"frequency_cm-1": 230, "symmetry": "B", "allowed_in": "neither Raman nor infrared", "gruneisen_parameter": 1.28, "slope_cm-1_per_GPa": 5.6, "kinetic_energy_and_motion": "S 93%"}, {"frequency_cm-1": 231, "symmetry": "E2", "allowed_in": "Raman", "gruneisen_parameter": 1.51, "slope_cm-1_per_GPa": 6.6, "kinetic_energy_and_motion": "S 91%"}, {"frequency_cm-1": 238, "symmetry": "E1", "allowed_in": "Raman and infrared", "gruneisen_parameter": 1.55, "slope_cm-1_per_GPa": 6.9, "kinetic_energy_and_motion": "S 89%"}, {"frequency_cm-1": 243, "symmetry": "B", "allowed_in": "neither Raman nor infrared", "gruneisen_parameter": 0.63, "slope_cm-1_per_GPa": 2.9, "kinetic_energy_and_motion": "S 88%; stretches Mn–S"}, {"frequency_cm-1": 259, "symmetry": "B", "allowed_in": "neither Raman nor infrared", "gruneisen_parameter": 0.42, "slope_cm-1_per_GPa": 2.0, "kinetic_energy_and_motion": "S 94%"}, {"frequency_cm-1": 262, "symmetry": "A", "allowed_in": "Raman and infrared", "gruneisen_parameter": 0.1, "slope_cm-1_per_GPa": 0.5, "kinetic_energy_and_motion": "S 96%; stretches Mn–S"}, {"frequency_cm-1": 265, "symmetry": "E2", "allowed_in": "Raman", "gruneisen_parameter": 1.44, "slope_cm-1_per_GPa": 7.2, "kinetic_energy_and_motion": "S 99%"}, {"frequency_cm-1": 278, "symmetry": "E1", "allowed_in": "Raman and infrared", "gruneisen_parameter": 1.21, "slope_cm-1_per_GPa": 6.4, "kinetic_energy_and_motion": "S 90%"}, {"frequency_cm-1": 311, "symmetry": "E1", "allowed_in": "Raman and infrared", "gruneisen_parameter": 0.78, "slope_cm-1_per_GPa": 4.6, "kinetic_energy_and_motion": "S 86%; stretches In–S"}, {"frequency_cm-1": 317, "symmetry": "E2", "allowed_in": "Raman", "gruneisen_parameter": 0.72, "slope_cm-1_per_GPa": 4.3, "kinetic_energy_and_motion": "S 83%, In 16%; stretches In–S"}, {"frequency_cm-1": 320, "symmetry": "A", "allowed_in": "Raman and infrared", "gruneisen_parameter": 0.54, "slope_cm-1_per_GPa": 3.3, "kinetic_energy_and_motion": "S 98%; stretches In–S"}, {"frequency_cm-1": 325, "symmetry": "B", "allowed_in": "neither Raman nor infrared", "gruneisen_parameter": 0.51, "slope_cm-1_per_GPa": 3.1, "kinetic_energy_and_motion": "S 96%; stretches In–S"}, {"frequency_cm-1": 357, "symmetry": "A", "allowed_in": "Raman and infrared", "gruneisen_parameter": 1.12, "slope_cm-1_per_GPa": 7.6, "kinetic_energy_and_motion": "S 86%; stretches In–S"}, {"frequency_cm-1": 357, "symmetry": "B", "allowed_in": "neither Raman nor infrared", "gruneisen_parameter": 1.11, "slope_cm-1_per_GPa": 7.5, "kinetic_energy_and_motion": "S 86%; stretches In–S"}], "bulk_modulus_GPa": 53, "percent_change_of_axes_for_1_percent_of_volume": {"a": 0.24, "c": 0.52}}, "ground_state": {"method": "r²SCAN", "program": "dft", "energy_above_hull_meV_per_atom": 0, "magnetic_order": "antiferromagnetic"}, "notes_on_the_results": {"notes": ["A separate calculation of its harmonic spectrum, by frozen waves, found no imaginary mode at its own wavevectors.", "The remaining notes are on the crystal's structure and ground state.", "Without a U, the gap in r²SCAN of a compound with moments on an open d shell can be several times too narrow."]}, "run_times": {"this_property": ["r²SCAN relaxation in a fixed cell, 7 runs (24 atoms, 96 k-points, spin-polarised): from 34 s (3 steps) to 2.4 min (4 steps) on 16 vCPUs, summing to 8.9 min.", "r²SCAN finite-difference Γ-point phonons with their ground state, 3 runs (24 atoms, 45 k-points, spin-polarised): 18 to 35 min each on 16 vCPUs (Intel Xeon), summing to 80 min.", "Together these used 24 vCPU-hours."]}}